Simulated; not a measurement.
{"formula": "BaSrMgAsP", "space_group": "Cmc2_1", "property": "surface energy and band edges", "of": {"face": "(0 0 1)", "terminations": ["half a plane of Sr, with Mg at 1.11 Å beneath it as cut", "half a plane of Sr, with BaP at 1.49 Å beneath it as cut"]}, "method": {"name": "r²SCAN+rVV10 on a slab", "program": "dft"}, "notes": ["The cut leaves half of one plane on each side, and a face that ends in a whole plane can have very different values.", "The cut breaks 5.1 Sr–P (3.09 to 3.16 Å), 2.6 Ba–As (3.26 Å), 2.6 Mg–P (2.71 Å) and 1.3 Sr–As (3.05 Å) bonds per nm², for the two new faces together.", "The slab's two sides differ, so its energy and stress are their means, and any pair of numbers is in the order of the terminations.", "The slab is bare and stoichiometric. A learned potential (PET-OMat) chose its cut.", "The remaining notes are on the crystal's structure and ground state.", "The gap in r²SCAN+rVV10 is typically 20 to 30% too narrow, by our tests."], "caution": "Some of these results are doubtful; see the notes after them.", "structure": {"cell": {"a": 4.484, "b": 17.455, "c": 7.426}, "sites": [["Ba", "4a", 0, 0.1996, 0], ["Sr", "4a", 0, 0.0311, 0.3045], ["Mg", "4a", 0, 0.409, 0.155], ["As", "4a", 0, 0.1649, 0.5683], ["P", "4a", 0, 0.4462, 0.5091]], "relaxed_in": "r²SCAN+rVV10", "starting_structure": "a calculated one from the Open Quantum Materials Database", "slab": {"atoms": 60, "thickness_A": 22.3, "surface_cell": {"a": 8.97, "b": 9.01, "gamma": 104.4}}}, "values": {"mean_surface_energy_J_per_m2": null, "ionisation_energy_eV": null, "electron_affinity_eV": null}, "ground_state": {"method": "r²SCAN+rVV10", "program": "dft", "energy_above_hull_meV_per_atom": 3, "magnetic_order": "none"}, "notes_on_the_results": {"notes": ["As cut, the slab has an electric field inside, from a polar cut or from charge that passes between its sides, and it wasn't relaxed. Another termination of this face needn't have one. Such a field tilts a slab's levels, and makes its energy depend on its thickness. So its figures are unreliable, and none is given as a value."], "on_the_method": {"known_error": "None applies, since it gives no value."}}, "run_times": {"this_property": ["The learned potential PET-OMat, first guess at the structure, which DFT may not use (10 atoms): 9 s on 4 vCPUs (AMD EPYC).", "The learned potential PET-OMat, screening and relaxations of candidate slabs, 4 runs (at most 128 atoms): from 28 s (1 face) to 2.9 min (13 faces) on 16 vCPUs (Intel Xeon), summing to 4.9 min.", "r²SCAN+rVV10 single point, 14 runs: from 10 s (20 atoms, 36 k-points) to 4.2 min (60 atoms, 42 k-points, cell with vacuum) on 16 vCPUs, summing to 16 min.", "r²SCAN+rVV10 single point, 6 runs: from 10 s (10 atoms, 60 k-points) to 28 s (10 atoms, 120 k-points) on 4 vCPUs, summing to 1.8 min.", "r²SCAN+rVV10 relaxation in a fixed cell, 4 runs (cell with vacuum): from 11 s (20 atoms, 12 k-points, 4 steps) to 69 s (80 atoms, 6 k-points, 5 steps) on 16 vCPUs (AMD EPYC), summing to 2.5 min.", "r²SCAN+rVV10 single point with band energies, 2 runs (cell with vacuum): 41 s (30 atoms, 15 k-points, bands at 26 k-points) and 2.8 min (80 atoms, 8 k-points, bands at 14 k-points) on 16 vCPUs (AMD EPYC).", "r²SCAN+rVV10 single point with band energies, 2 runs (10 atoms, bands at 1 k-point): 8 s (48 k-points) and 8 s (36 k-points) on 4 vCPUs (AMD EPYC).", "HSE06 single point with band energies (10 atoms, 48 k-points, bands at 2 k-points): 23 s on 16 vCPUs (AMD EPYC).", "HSE06 single point, 2 runs (cell with vacuum): 29 s (20 atoms, 6 k-points) and 2.0 min (50 atoms, 3 k-points) on 16 vCPUs (AMD EPYC).", "Together these used 8.0 vCPU-hours.", "These runs were for 5 cuts of its faces together."]}}